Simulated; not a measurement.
{"formula": "C4H6MnO6", "space_group": "P2_12_12_1", "property": "relaxed structure and formation energy", "method": {"name": "r²SCAN+U+rVV10 (U = 1.7 eV on Mn)", "program": "dft", "known_error": "On molecular and organic crystals with hydrogen in our tests, none with a Hubbard U, it put 14 formation energies 0.1 eV per atom below their measured enthalpies, and made volumes 5% too small, on average. Its competing phases and elements may have used any of our builds. Put on one zero, their energies agreed within 0.13 meV per atom in nine of ten, but about one magnetic run in fifty ended in another state."}, "notes": ["The hull is built from a list of measured and predicted phases of these elements, in the same method. Most of those were relaxed by a learned potential and then loosely by DFT, which in a few left the potential's cell as it was.", "The energies of the metals with a U, and of O₂, F₂ and Cl₂, each have a shift that is fitted to measured formation enthalpies.", "The formation energy leaves out zero-point energy, which matters with so much hydrogen.", "An organic compound can lie far above the hull and still keep, since its bonds change only over high barriers.", "The groups are judged by their atoms' distances, and leave out bonds to metals.", "A label such as H1 counts that element's sites, in the structure's order.", "The formation energy is relative to Mn's fitted energy, H₂ molecules, graphite and O₂'s fitted energy.", "Our list of phases has no other structure of this formula, so none was compared.", "In our tests on oxides of divalent Mn or Ni, the gap in r²SCAN with a U was mostly too narrow, by up to 1.8 eV.", "r²SCAN+U+rVV10 can choose the wrong magnetic order, or give one to a crystal that really has none."], "values": {"formation_energy_eV_per_atom": -0.999, "energy_above_hull_meV_per_atom": 117, "band_gap_eV": 4.12, "gap_is_direct": true, "least_direct_gap_eV": 4.12, "density_g_per_cm3": 2.15, "volume_Å3_per_atom": 9.32, "magnetic_order": "antiferromagnetic", "kind_of_order_is_decided_in_this_method": true, "net_moment_μB_per_formula_unit": 0.0, "covalent_groups_of_non_metals_per_formula_unit": {"H2O": 1, "C4H4O5": 1}, "dimensions_of_bonding": 3, "is_polar": false, "nearest_neighbours_Å": {"H–O": 0.98, "H–C": 1.09, "C–O": 1.25, "Mn–O": 2.11}, "neighbours": {"Mn": "6 O at 2.11 to 2.28 Å [MnO₆ octahedron, angles 73 to 115°]", "H1": "1 O at 0.99 Å, facing 1 O at 1.74 Å (O–H···O 180°)", "H2 and H6": "1 O at 0.98 Å, facing 1 O at 1.75 to 1.84 Å (O–H···O 152 to 176°)", "H3, H4 and H5": "1 C at 1.09 to 1.10 Å", "C1": "1 H at 1.10 Å, 1 O at 1.42 Å and 2 C at 1.52 and 1.53 Å", "C2 and C3": "2 O at 1.25 to 1.27 Å (123° apart) and 1 C at 1.51 to 1.52 Å", "C4": "2 H at 1.09 Å (107° apart) and 2 C at 1.51 and 1.53 Å (C–C–C 113°)", "O1": "2 H at 0.98 and 0.99 Å (105° apart) and 1 Mn at 2.28 Å", "O2, O3, O5 and O6": "1 C at 1.25 to 1.27 Å and 1 Mn at 2.11 to 2.16 Å (C–O–Mn 114 to 145°)", "O4": "1 H at 0.98 Å, 1 C at 1.42 Å and 1 Mn at 2.26 Å (C–O–Mn 115°)"}, "lowest_mixture_of_other_formulas": [{"formula": "H2O", "space_group": "R-3", "share_of_atoms": 0.529, "formation_energy_eV_per_atom": -1.085, "structure_is_from": "the Materials Project"}, {"formula": "MnCO3", "space_group": "R-3c", "share_of_atoms": 0.294, "formation_energy_eV_per_atom": -1.842, "structure_is_from": "the Materials Project"}, {"formula": "C", "share_of_atoms": 0.176}], "energy_above_that_mixture_meV_per_atom": 117}, "measured": ["Measured at 173 K: a = 7.988 Å, b = 8.998 Å and c = 9.029 Å (Beghidja et al., Journal of Materials Chemistry, 2006; COD 7203358). The relaxed volume is 2.3% smaller. In the measured cell, the relaxed fractional coordinates put every atom but H within 0.11 Å of its measured place, and every H within 0.25 Å. A measured place of H is often rough, above all where it was found with X-rays, which hardly see H and put it too near the atom that it is bonded to.", "Measured: volume 9.54 Å³/atom (173 K, diffraction)."], "structure": {"cell": {"a": 7.971, "b": 9.051, "c": 8.785}, "sites": [["Mn", "4a", 0.1054, 0.0696, 0.3877], ["H", "4a", 0.0024, 0.3381, 0.5318], ["H", "4a", 0.0352, 0.3567, 0.3566], ["H", "4a", 0.1039, 0.2144, 0.7698], ["H", "4a", 0.1357, 0.2475, 0.9652], ["H", "4a", 0.1527, 0.4965, 0.7323], ["H", "4a", 0.23, 0.5847, 0.9561], ["C", "4a", 0.0931, 0.4451, 0.8316], ["C", "4a", 0.0944, 0.9406, 0.6998], ["C", "4a", 0.1497, 0.7187, 0.3206], ["C", "4a", 0.1635, 0.2894, 0.851], ["O", "4a", 0.0829, 0.3135, 0.4498], ["O", "4a", 0.0776, 0.8427, 0.3258], ["O", "4a", 0.075, 0.6013, 0.2853], ["O", "4a", 0.1214, 0.5333, 0.9625], ["O", "4a", 0.1393, 0.8811, 0.8244], ["O", "4a", 0.1951, 0.9963, 0.6071]], "relaxed_in": "r²SCAN+U+rVV10 (U = 1.7 eV on Mn)", "before_relaxation": {"source": "a measured one from the Crystallography Open Database", "space_group": "P2_12_12_1", "cell": {"a": 7.988, "b": 8.998, "c": 9.029}, "sites": [["Mn", "4a", 0.1022, 0.0673, 0.3881], ["H", "4a", 0.011, 0.33, 0.5241], ["H", "4a", 0.041, 0.356, 0.3748], ["H", "4a", 0.1023, 0.2234, 0.7824], ["H", "4a", 0.1403, 0.2561, 0.9496], ["H", "4a", 0.1415, 0.4943, 0.7468], ["H", "4a", 0.2218, 0.5749, 0.9801], ["C", "4a", 0.0878, 0.4462, 0.8319], ["C", "4a", 0.1012, 0.9411, 0.6949], ["C", "4a", 0.1532, 0.7163, 0.3174], ["C", "4a", 0.1603, 0.2903, 0.8492], ["O", "4a", 0.0772, 0.3136, 0.4524], ["O", "4a", 0.0798, 0.8394, 0.3263], ["O", "4a", 0.0825, 0.5985, 0.2766], ["O", "4a", 0.1174, 0.5338, 0.9601], ["O", "4a", 0.1474, 0.8835, 0.8169], ["O", "4a", 0.1982, 0.9957, 0.6018]]}}, "notes_on_the_results": {"notes": ["DFT reaches this structure both by itself and after a learned potential has taken the relaxation's first steps. No distortion of lower symmetry was looked for, except any that an order of spins or orbitals brings, so the crystal may be unstable against one.", "Occupations of the d shells' natural orbitals, out of 1 for each spin, with U = 1.7 eV on Mn: Mn, majority 1.00 × 3, 0.99 × 2 and minority 0.08, 0.07, 0.03, 0.02 × 2.", "The band gap is direct, at the zone-boundary point k = (0, 0.5, 0). Here k is in the reciprocal axes of the conventional cell."]}, "run_times": {"relaxation_and_ground_state": ["The learned potential PET-OMat, first guess at the structure, which DFT may not use (68 atoms): 27 s on 4 vCPUs (AMD EPYC).", "r²SCAN+U+rVV10 single point, 16 runs (spin-polarised): from 19 s (68 atoms, 16 k-points, light settings) to 55 s (68 atoms, 72 k-points) on 16 vCPUs (AMD EPYC), summing to 7.8 min.", "r²SCAN+U+rVV10 relaxation, 2 runs (68 atoms, 3×3×3 k-mesh, spin-polarised): 88 s (11 steps) and 99 s (12 steps) on 16 vCPUs (AMD EPYC).", "r²SCAN+U+rVV10 single point with band energies, 2 runs (68 atoms, 72 k-points, spin-polarised): 1.9 min (bands at 29 k-points) and 2.3 min (bands at 55 k-points) on 16 vCPUs (AMD EPYC).", "Together these used 4.1 vCPU-hours."]}}